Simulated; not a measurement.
{"formula": "C15H7BBr4F2N2", "space_group": "C2/c", "property": "electric field gradients and quadrupole couplings", "method": {"name": "r²SCAN+rVV10", "program": "dft", "known_error": "In our tests on 74 crystals, 83 quadrupole couplings of various elements lay typically 10% from the measured ones, and within 25% four times in five, though small ones can be far off."}, "notes": ["The gradients are for atoms at rest. Vzz is the tensor's principal value of largest size. A coupling is the size of eQVzz/h, for the isotope's tabulated quadrupole moment Q (Stone, IAEA, INDC(NDS)-0833, 2021). A site's number counts its element's sites in the structure's order.", "Our tests had no ²H, and no ¹⁴N in a molecule. Where water or a CH₃, NH₃ or NH₄ group turns, a measured coupling is an average, and can be far smaller."], "caution": "Some of these results are doubtful; see the notes after them.", "structure": {"cell": {"a": 18.638, "b": 11.18, "c": 7.875, "beta": 100.54}, "sites": [["C", "4e", 0, 0.0476, 0.25], ["C", "4e", 0, 0.6663, 0.25], ["C", "4e", 0, 0.797, 0.25], ["C", "8f", 0.0552, 0.015, 0.6918], ["C", "8f", 0.0555, 0.139, 0.6911], ["C", "8f", 0.0655, 0.3973, 0.8017], ["C", "8f", 0.1353, 0.3567, 0.8801], ["C", "8f", 0.1358, 0.4432, 0.3541], ["C", "8f", 0.1791, 0.4572, 0.9129], ["H", "4e", 0, 0.1442, 0.25], ["H", "8f", 0.0974, 0.0334, 0.1421], ["H", "8f", 0.0967, 0.1871, 0.6379], ["H", "8f", 0.1509, 0.2657, 0.9131], ["B", "4e", 0, 0.3949, 0.25], ["N", "8f", 0.0674, 0.4788, 0.2896], ["Br", "8f", 0.1655, 0.2851, 0.3571], ["Br", "8f", 0.2236, 0.036, 0.9751], ["F", "8f", 0.0032, 0.3242, 0.1074]], "relaxed_in": "r²SCAN+rVV10", "starting_structure": "a measured one from the Crystallography Open Database"}, "values": {"sites": {"C1": {"Vzz_1e21_V_per_m2": 3.76, "asymmetry": 0.09}, "C2": {"Vzz_1e21_V_per_m2": 3.86, "asymmetry": 0.04}, "C3": {"Vzz_1e21_V_per_m2": 2.08, "asymmetry": 0.74}, "C4": {"Vzz_1e21_V_per_m2": 3.02, "asymmetry": 0.14}, "C5": {"Vzz_1e21_V_per_m2": 3.11, "asymmetry": 0.24}, "C6": {"Vzz_1e21_V_per_m2": -1.79, "asymmetry": 0.77}, "C7": {"Vzz_1e21_V_per_m2": 2.18, "asymmetry": 0.37}, "C8": {"Vzz_1e21_V_per_m2": 1.79, "asymmetry": 0.77}, "C9": {"Vzz_1e21_V_per_m2": 2.7, "asymmetry": 0.52}, "H1": {"Vzz_1e21_V_per_m2": 2.83, "asymmetry": 0.06, "isotope": "2H", "quadrupole_coupling_size_MHz": 0.196, "highest_NQR_line_MHz": 0.149}, "H2": {"Vzz_1e21_V_per_m2": 2.88, "asymmetry": 0.05, "isotope": "2H", "quadrupole_coupling_size_MHz": 0.199, "highest_NQR_line_MHz": 0.152}, "H3": {"Vzz_1e21_V_per_m2": 2.85, "asymmetry": 0.06, "isotope": "2H", "quadrupole_coupling_size_MHz": 0.197, "highest_NQR_line_MHz": 0.151}, "H4": {"Vzz_1e21_V_per_m2": 2.96, "asymmetry": 0.06, "isotope": "2H", "quadrupole_coupling_size_MHz": 0.204, "highest_NQR_line_MHz": 0.156}, "B": {"Vzz_1e21_V_per_m2": 0.028, "asymmetry": 0.87, "isotope": "11B", "quadrupole_coupling_size_MHz": 0.027, "highest_NQR_line_MHz": 0.015}, "N": {"Vzz_1e21_V_per_m2": 4.51, "asymmetry": 0.57, "isotope": "14N", "quadrupole_coupling_size_MHz": 2.23, "highest_NQR_line_MHz": 1.99}, "Br1": {"Vzz_1e21_V_per_m2": 80.3, "asymmetry": 0.19, "Vzz_axis": "towards a neighbouring C", "isotope": "79Br", "quadrupole_coupling_size_MHz": 599, "highest_NQR_line_MHz": 301}, "Br2": {"Vzz_1e21_V_per_m2": 78.4, "asymmetry": 0.04, "Vzz_axis": "towards a neighbouring C", "isotope": "79Br", "quadrupole_coupling_size_MHz": 585, "highest_NQR_line_MHz": 293}, "F": {"Vzz_1e21_V_per_m2": 14.9, "asymmetry": 0.06}}}, "ground_state": {"method": "r²SCAN+rVV10", "program": "dft", "energy_above_hull_meV_per_atom": 290, "magnetic_order": "none"}, "notes_on_the_results": {"notes": ["By Löwdin's projections, Br1's p orbital along the axis of Vzz holds 1.15 electrons, and the two across it 1.92 each on average; Br2's p orbital along the axis of Vzz holds 1.17 electrons, and the two across it 1.94 each on average. These counts move charge from anions to cations, so they compare only between sites with like neighbours, and to about 0.03 electron. In our tests such counts followed large changes of a gradient, but not always those of about 10%.", "Where the asymmetry is near 1, Vzz's sign and axis say little.", "The remaining notes are on the crystal's structure and ground state.", "Its volume ends 6% smaller than in the measured structure from which it began. The calculation leaves out thermal and zero-point expansion.", "In our tests on crystals of molecules, so narrow a gap in r²SCAN+rVV10 was typically 25 to 40% narrower than HSE06's, which may itself be too narrow."]}, "run_times": {"this_property": ["r²SCAN+rVV10 single point with electric field gradients (62 atoms, 50 k-points): 20 s on 16 vCPUs (AMD EPYC).", "r²SCAN+rVV10 single point (62 atoms, 50 k-points): 55 s on 16 vCPUs (Intel Xeon).", "Together these used 20 vCPU-minutes."]}}